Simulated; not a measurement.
{"formula": "Ba2Cu4Zn5", "space_group": "C2/m", "property": "Bader charges", "method": {"name": "r²SCAN, with Bader's analysis of the density", "program": "our DFT code", "known_error": "In our tests on over 100 crystals, our DFT code's and VASP's mean charges of an element differed by 0.01 e in the median, and by about 0.3 e at most, in perchlorates, where our DFT code's match a calculation with all the electrons."}, "notes": ["Sites are numbered by element in the order of the structure's list, and are given only where an element's atoms differ by 0.05 e or more.", "A Bader charge is not an oxidation state: in a salt it's usually smaller, and in an alloy it also counts how the atoms share the space.", "Our own script averages the atoms' charges, and gives any maximum of the density on a bond between two like atoms of a non-metal or metalloid to those atoms.", "Electrons between the atoms, as in an electride, count as an atom's unless the density has a maximum there."], "structure": {"cell": {"a": 12.959, "b": 5.499, "c": 7.862, "beta": 127.29}, "sites": [["Ba", "4i", 0.27, 0, 0.6944], ["Cu", "4i", 0.2249, 0, 0.0661], ["Cu", "4i", 0.394, 0, 0.4446], ["Zn", "2a", 0, 0, 0], ["Zn", "8j", 0.0529, 0.2537, 0.7699]], "relaxed_in": "r²SCAN", "starting_structure": "a calculated one from the Alexandria database"}, "values": {"mean_charges_e": {"Ba": 1.18, "Cu": -0.45, "Zn": -0.12}, "charges_of_unlike_sites_e": {"Cu1": -0.37, "Cu2": -0.52, "Zn1": -0.23, "Zn2": -0.09}, "mean_basin_volumes_Å3": {"Ba": 27.3, "Cu": 17.5, "Zn": 19.7}}, "ground_state": {"method": "r²SCAN", "program": "our DFT code", "energy_above_hull_meV_per_atom": 91, "magnetic_order": "none"}, "run_times": {"this_property": ["Our DFT code, r²SCAN single point with Bader charges (11 atoms, 400 k-points): 36 s on 16 vCPUs (Intel Xeon)."]}}